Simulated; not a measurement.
{"material": "YNi on CdZnTe₂(001)", "family": "metallic compounds on III–V and II–VI semiconductors", "design": {"semiconductor": "CdZnTe2", "face": "(001)", "contact": "YNi"}, "name": "YNi on CdZnTe₂(001)", "semiconductor": "CdZnTe2", "semiconductor_face": "(001)", "contact": "YNi", "contact_structure": "relaxed from COD 2106095", "contact_space_group": "Pnma", "spin": "none, so any magnetic order is left out", "terminating_element": null, "segregated_element": null, "method": "Periodic cells of alternating semiconductor and contact, each with two interfaces and its own orientation of the contact, which takes the strain. The learned potential PET-MAD chose each cell's endings and arrangement. Our DFT code then relaxed all but the semiconductor's middle in r²SCAN (PAW, 480 eV). A barrier joins r²SCAN's Fermi level to the bulk's HSE06 band edges through the electrostatic potential in that middle, with spin–orbit coupling in the valence edge. It and the interface energy are means of the cell's two interfaces. The interface energy is against the bulk semiconductor and the strained contact, whose strain energy is the learned potential's, at the chemical potentials given, which are in the middle of any range that is left free, and against the pure element for any added atoms. That with no reservoir has each cell at the potentials that favour it least, of those that the two crystals allow with the difference between the two mixed elements held as given. A relaxation has settled once its forces are under 0.12 eV/Å and the next step promises under 0.03 eV, or once they are under 0.35 eV/Å and two steps have gained under 0.03 eV.", "check_against_measurements": {"summary": "This method failed its comparison with measurements on such contacts. Against 47 published barriers of cleanly laid contacts on III–V crystals, nearly all pure metals and two on an antimony-covered face, it was 0.30 eV off (root mean square), and 0.19 eV too low on average. The difference between two contacts on one crystal was 0.22 eV off, which is worse than the 0.17 eV of predicting none, though the difference between two semiconductors under one metal did beat that. These compounds, the ordered alloys and interface energies are unchecked. So these values are this method's, and aren't known to be a real contact's.", "properties": {}}, "notes": ["every interface is clean and at 0 K; the search lets the outer 3 to 4 Å of each crystal mix, which for a reactive metal can take up most or all of the contact, as that may be only 11 Å thick", "the search is short and can miss the lowest arrangement, and the barriers have no image lowering or band bending", "the k-mesh is shifted to leave out the zone's centre, so states at a band's very edge aren't sampled; a negative barrier means that the Fermi level lies in the band, and its size is rough", "VASP supplied the band edges' small steps from the k-mesh to the true extrema, and the spin–orbit shift", "the two mixed elements' chemical potentials differ as the energies of formation of CdTe and ZnTe do, or as nearly as the contact allows", "CdZnTe₂ is an ordered crystal, which stands for the alloy with equal parts", "a parent compound's calculated gap is 0.2 to 0.4 eV too narrow, so this crystal's is probably narrower than the real alloy's", "the comparison with measurements above has no II–VI crystal; in a separate one, electron barriers on ZnS, ZnTe and CdTe were nearly 0.4 eV too low"], "caution": "Some of these results are doubtful; see the notes after them.", "electron_barrier_eV": 0.36, "hole_barrier_eV": 1.12, "hse06_band_gap_eV": 1.48, "interface_energy_J_per_m2": -0.56, "interface_energy_with_no_reservoir_J_per_m2": -0.05, "values_are": "means over the cells", "cells_without_a_result": 0, "barrier_standard_error_eV": 0.13, "barrier_standard_error_is": "from the difference between a cell's two interfaces", "chemical_potentials_against_the_elements_eV": {"Cd": -0.56, "Zn": -0.56, "Te": -0.56, "Y": -0.39, "Ni": -0.39}, "cells": [{"contact_face": "(011)", "contact_strains_percent": [3.4, -1.8], "area_angstrom2": 99.8, "formula": "Cd20Ni26Te46Y35Zn20", "electron_barrier_eV": 0.26, "hole_barrier_eV": 1.22, "interface_energy_J_per_m2": -0.52, "rough_electron_barriers_at_the_semiconductors_upper_and_lower_faces_from_the_field_in_its_middle_eV": [0.15, 0.36], "k_mesh": [4, 4, 1], "largest_force_eV_per_angstrom": 0.059, "relaxation_settled": true, "thickest_mixed_layer_angstrom": 1.5, "contact_atoms": 61, "contact_atoms_over_3.6_angstrom_from_the_semiconductors": 36, "structure_from_the_learned_potential": {"lattice_angstrom": [[4.468, 8.936, 0.0], [-8.936, 4.468, 0.0], [0.392, 0.324, 40.631]], "species": ["Ni", "Ni", "Ni", "Ni", "Ni", "Ni", "Ni", "Ni", "Y", "Y", "Y", "Y", "Y", "Y", "Y", "Y", "Ni", "Te", "Te", "Ni", "Te", "Te", "Te", "Te", "Y", "Cd", "Cd", "Cd", "Cd", "Cd", "Te", "Te", "Te", "Te", "Te", "Zn", "Zn", "Zn", "Zn", "Zn", "Te", "Te", "Te", "Te", "Te", "Cd", "Cd", "Cd", "Cd", "Cd", "Te", "Te", "Te", "Te", "Te", "Zn", "Zn", "Zn", "Zn", "Zn", "Te", "Te", "Te", "Te", "Te", "Cd", "Cd", "Cd", "Cd", "Cd", "Te", "Te", "Te", "Te", "Te", "Zn", "Zn", "Zn", "Zn", "Zn", "Te", "Te", "Te", "Te", "Te", "Cd", "Cd", "Cd", "Cd", "Cd", "Te", "Te", "Te", "Te", "Te", "Zn", "Zn", "Zn", "Zn", "Y", "Te", "Y", "Te", "Te", "Te", "Te", "Zn", "Y", "Y", "Y", "Y", "Y", "Y", "Y", "Y", "Ni", "Ni", "Ni", "Ni", "Ni", "Ni", "Ni", "Ni", "Y", "Y", "Y", "Y", "Y", "Y", "Y", "Y", "Ni", "Ni", "Ni", "Ni", "Ni", "Ni", "Ni", "Ni", "Y", "Y", "Y", "Y", "Y", "Y", "Y", "Y"], "cartesian_positions_angstrom": [[-6.91, 3.722, -17.549], [-4.481, 7.621, -17.507], [-2.308, 1.011, -17.428], [-0.211, 5.912, -17.343], [-2.311, 8.953, -16.76], [-4.342, 3.938, -16.7], [-0.076, 2.339, -16.588], [2.204, 6.218, -16.673], [3.89, 8.403, -16.005], [-6.257, 5.845, -15.84], [-2.758, 6.14, -15.793], [0.336, 8.179, -15.757], [-4.778, 9.31, -15.294], [-1.736, 11.358, -15.219], [-2.517, 2.473, -15.023], [0.533, 4.621, -14.874], [-4.356, 4.375, -14.282], [0.302, 1.631, -13.898], [-2.166, 8.576, -13.984], [2.394, 6.823, -14.303], [-2.081, 4.807, -12.886], [1.562, 8.808, -12.76], [-6.216, 9.132, -12.568], [-5.995, 3.83, -12.406], [-4.481, 12.061, -12.503], [-2.28, 2.416, -11.164], [-2.344, 7.432, -11.092], [1.927, 6.632, -10.624], [-6.651, 6.46, -11.145], [-1.918, 10.146, -10.865], [0.005, 2.232, -9.454], [-4.438, 11.292, -9.402], [-0.303, 6.645, -9.157], [-4.49, 6.684, -9.342], [-4.322, 2.216, -9.202], [-4.464, 4.492, -7.82], [-4.48, 8.919, -7.872], [-0.004, 0.076, -7.841], [0.0, 4.376, -7.806], [0.027, 8.91, -7.778], [-6.702, 4.468, -6.376], [2.234, 4.468, -6.376], [2.234, 8.936, -6.376], [-2.234, 4.468, -6.376], [-2.234, 8.936, -6.376], [-2.234, 11.169, -4.653], [-6.702, 6.702, -4.653], [2.234, 6.702, -4.653], [-2.234, 2.234, -4.653], [-2.234, 6.702, -4.653], [0.0, 11.169, -2.929], [-4.468, 6.702, -2.929], [-4.468, 11.169, -2.929], [0.0, 2.234, -2.929], [0.0, 6.702, -2.929], [-4.468, 4.468, -1.464], [-4.468, 8.936, -1.464], [0.0, 0.0, -1.464], [0.0, 4.468, -1.464], [0.0, 8.936, -1.464], [-6.702, 4.468, 0.0], [2.234, 4.468, 0.0], [2.234, 8.936, 0.0], [-2.234, 4.468, 0.0], [-2.234, 8.936, 0.0], [-2.234, 11.169, 1.724], [-6.702, 6.702, 1.724], [2.234, 6.702, 1.724], [-2.234, 2.234, 1.724], [-2.234, 6.702, 1.724], [0.0, 11.169, 3.447], [-4.468, 6.702, 3.447], [-4.468, 11.169, 3.447], [0.0, 2.234, 3.447], [0.0, 6.702, 3.447], [-4.468, 4.468, 4.912], [-4.468, 8.936, 4.912], [0.0, 0.0, 4.912], [0.0, 4.468, 4.912], [0.0, 8.936, 4.912], [-6.702, 4.468, 6.376], [2.234, 4.468, 6.376], [2.234, 8.936, 6.376], [-2.234, 4.468, 6.376], [-2.234, 8.936, 6.376], [-2.358, 11.16, 8.009], [-6.629, 6.711, 8.045], [1.994, 6.679, 8.166], [-2.149, 2.229, 8.038], [-2.0, 6.677, 8.127], [-4.504, 2.394, 9.599], [0.077, 2.207, 9.802], [-4.368, 6.87, 9.756], [-4.538, 10.982, 9.8], [-0.037, 7.044, 10.066], [-4.378, 13.251, 10.943], [-4.498, 4.646, 10.974], [-4.219, 8.91, 11.394], [-0.103, 6.338, 12.692], [-0.116, 10.976, 12.504], [2.302, 9.132, 12.664], [-0.028, 2.428, 12.818], [-2.427, 4.368, 12.808], [-6.819, 4.279, 12.83], [-6.336, 8.463, 13.027], [-2.398, 9.098, 13.415], [2.131, 6.532, 14.018], [0.293, 8.435, 15.181], [-2.628, 6.386, 15.165], [4.099, 8.584, 15.2], [-6.271, 6.213, 15.241], [-2.564, 2.738, 15.649], [-4.712, 9.464, 15.752], [0.556, 4.742, 15.716], [-1.652, 11.423, 15.787], [0.107, 2.061, 16.213], [2.227, 6.891, 16.511], [-4.491, 4.682, 16.697], [-2.124, 8.655, 16.742], [-2.029, 4.905, 17.341], [-4.189, 11.611, 17.398], [-6.698, 7.778, 17.416], [0.003, 9.927, 17.441], [2.662, 9.145, 18.258], [-4.034, 6.954, 18.289], [-0.371, 7.105, 18.303], [-7.1, 4.958, 18.271], [-2.416, 10.167, 19.026], [-0.21, 3.444, 18.934], [-3.853, 3.262, 19.002], [-6.091, 10.012, 19.024], [-6.461, 7.286, 19.863], [0.273, 9.447, 19.841], [-2.106, 5.415, 19.816], [-4.349, 12.195, 19.834], [-6.468, 3.546, 20.667], [0.257, 5.729, 20.729], [-2.107, 1.716, 20.663], [-4.374, 8.405, 20.706], [-4.689, 5.663, 21.52], [1.983, 7.934, 21.565], [-1.64, 7.702, 21.575], [-8.373, 5.581, 21.548], [-0.078, 10.954, 22.248], [-6.799, 8.737, 22.359], [-1.475, 4.027, 22.297], [-3.715, 10.736, 22.18]]}, "structure_relaxed_in_r2scan": {"lattice_angstrom": [[4.468, 8.936, 0.0], [-8.936, 4.468, 0.0], [0.396, 0.326, 40.643]], "species": ["Ni", "Ni", "Ni", "Ni", "Ni", "Ni", "Ni", "Ni", "Y", "Y", "Y", "Y", "Y", "Y", "Y", "Y", "Ni", "Te", "Te", "Ni", "Te", "Te", "Te", "Te", "Y", "Cd", "Cd", "Cd", "Cd", "Cd", "Te", "Te", "Te", "Te", "Te", "Zn", "Zn", "Zn", "Zn", "Zn", "Te", "Te", "Te", "Te", "Te", "Cd", "Cd", "Cd", "Cd", "Cd", "Te", "Te", "Te", "Te", "Te", "Zn", "Zn", "Zn", "Zn", "Zn", "Te", "Te", "Te", "Te", "Te", "Cd", "Cd", "Cd", "Cd", "Cd", "Te", "Te", "Te", "Te", "Te", "Zn", "Zn", "Zn", "Zn", "Zn", "Te", "Te", "Te", "Te", "Te", "Cd", "Cd", "Cd", "Cd", "Cd", "Te", "Te", "Te", "Te", "Te", "Zn", "Zn", "Zn", "Zn", "Y", "Te", "Y", "Te", "Te", "Te", "Te", "Zn", "Y", "Y", "Y", "Y", "Y", "Y", "Y", "Y", "Ni", "Ni", "Ni", "Ni", "Ni", "Ni", "Ni", "Ni", "Y", "Y", "Y", "Y", "Y", "Y", "Y", "Y", "Ni", "Ni", "Ni", "Ni", "Ni", "Ni", "Ni", "Ni", "Y", "Y", "Y", "Y", "Y", "Y", "Y", "Y"], "cartesian_positions_angstrom": [[-6.872, 3.717, -17.575], [-4.48, 7.604, -17.513], [-2.291, 1.012, -17.446], [-0.23, 5.909, -17.382], [-2.318, 8.941, -16.755], [-4.366, 3.926, -16.702], [-0.101, 2.366, -16.599], [2.224, 6.209, -16.691], [3.879, 8.407, -16.001], [-6.286, 5.843, -15.863], [-2.753, 6.122, -15.825], [0.353, 8.161, -15.788], [-4.794, 9.326, -15.309], [-1.764, 11.371, -15.228], [-2.516, 2.485, -15.046], [0.533, 4.642, -14.91], [-4.353, 4.357, -14.308], [0.307, 1.652, -13.889], [-2.165, 8.569, -14.032], [2.394, 6.851, -14.329], [-2.116, 4.808, -12.871], [1.567, 8.821, -12.78], [-6.203, 9.116, -12.582], [-5.98, 3.842, -12.417], [-4.481, 12.11, -12.512], [-2.274, 2.422, -11.193], [-2.343, 7.465, -11.088], [1.904, 6.653, -10.708], [-6.647, 6.499, -11.169], [-1.951, 10.159, -10.846], [0.007, 2.222, -9.448], [-4.475, 11.275, -9.388], [-0.278, 6.64, -9.153], [-4.489, 6.673, -9.332], [-4.317, 2.218, -9.201], [-4.465, 4.482, -7.836], [-4.489, 8.908, -7.892], [-0.008, 0.066, -7.861], [0.005, 4.368, -7.828], [0.029, 8.914, -7.8], [-6.702, 4.468, -6.376], [2.234, 4.468, -6.376], [2.234, 8.936, -6.376], [-2.234, 4.468, -6.376], [-2.234, 8.936, -6.376], [-2.234, 11.169, -4.653], [-6.702, 6.702, -4.653], [2.234, 6.702, -4.653], [-2.234, 2.234, -4.653], [-2.234, 6.702, -4.653], [0.0, 11.169, -2.929], [-4.468, 6.702, -2.929], [-4.468, 11.169, -2.929], [0.0, 2.234, -2.929], [0.0, 6.702, -2.929], [-4.468, 4.468, -1.464], [-4.468, 8.936, -1.464], [0.0, 0.0, -1.464], [0.0, 4.468, -1.464], [0.0, 8.936, -1.464], [-6.702, 4.468, 0.0], [2.234, 4.468, 0.0], [2.234, 8.936, 0.0], [-2.234, 4.468, 0.0], [-2.234, 8.936, 0.0], [-2.234, 11.169, 1.724], [-6.702, 6.702, 1.724], [2.234, 6.702, 1.724], [-2.234, 2.234, 1.724], [-2.234, 6.702, 1.724], [0.0, 11.169, 3.447], [-4.468, 6.702, 3.447], [-4.468, 11.169, 3.447], [0.0, 2.234, 3.447], [0.0, 6.702, 3.447], [-4.468, 4.468, 4.912], [-4.468, 8.936, 4.912], [0.0, 0.0, 4.912], [0.0, 4.468, 4.912], [0.0, 8.936, 4.912], [-6.702, 4.468, 6.376], [2.234, 4.468, 6.376], [2.234, 8.936, 6.376], [-2.234, 4.468, 6.376], [-2.234, 8.936, 6.376], [-2.361, 11.16, 8.03], [-6.628, 6.708, 8.063], [1.993, 6.681, 8.185], [-2.142, 2.226, 8.048], [-1.999, 6.673, 8.157], [-4.494, 2.398, 9.559], [0.075, 2.196, 9.783], [-4.37, 6.873, 9.755], [-4.541, 11.004, 9.795], [-0.025, 7.01, 10.083], [-4.392, 13.254, 10.992], [-4.518, 4.653, 11.001], [-4.217, 8.929, 11.408], [-0.1, 6.285, 12.713], [-0.122, 11.038, 12.5], [2.291, 9.199, 12.692], [-0.026, 2.466, 12.819], [-2.402, 4.403, 12.83], [-6.845, 4.294, 12.86], [-6.343, 8.459, 13.031], [-2.396, 9.146, 13.4], [2.144, 6.522, 14.016], [0.298, 8.458, 15.15], [-2.638, 6.411, 15.174], [4.066, 8.629, 15.221], [-6.289, 6.199, 15.253], [-2.578, 2.74, 15.662], [-4.733, 9.408, 15.757], [0.518, 4.74, 15.731], [-1.666, 11.447, 15.809], [0.111, 2.092, 16.223], [2.273, 6.888, 16.466], [-4.478, 4.695, 16.688], [-2.125, 8.671, 16.719], [-2.057, 4.928, 17.369], [-4.243, 11.611, 17.399], [-6.731, 7.77, 17.414], [-0.041, 9.891, 17.452], [2.673, 9.14, 18.271], [-4.036, 6.944, 18.278], [-0.361, 7.126, 18.284], [-7.102, 4.964, 18.304], [-2.425, 10.173, 19.019], [-0.208, 3.45, 18.956], [-3.851, 3.269, 19.003], [-6.096, 9.997, 19.009], [-6.442, 7.297, 19.859], [0.312, 9.476, 19.833], [-2.059, 5.428, 19.82], [-4.316, 12.188, 19.814], [-6.474, 3.532, 20.682], [0.239, 5.727, 20.723], [-2.124, 1.702, 20.68], [-4.397, 8.382, 20.723], [-4.674, 5.655, 21.527], [1.998, 7.923, 21.572], [-1.642, 7.706, 21.57], [-8.368, 5.574, 21.572], [-0.073, 10.927, 22.269], [-6.803, 8.754, 22.365], [-1.475, 4.02, 22.308], [-3.698, 10.708, 22.19]]}}, {"contact_face": "(010)", "contact_strains_percent": [4.6, -3.3], "area_angstrom2": 119.8, "formula": "Cd24Ni42Te56Y49Zn24", "electron_barrier_eV": 0.46, "hole_barrier_eV": 1.01, "interface_energy_J_per_m2": -0.61, "rough_electron_barriers_at_the_semiconductors_upper_and_lower_faces_from_the_field_in_its_middle_eV": [0.7, 0.23], "depth_of_the_deepest_atom_whose_bonding_differs_from_the_bulks_angstrom": 5.0, "k_mesh": [4, 2, 1], "largest_force_eV_per_angstrom": 0.054, "relaxation_settled": true, "thickest_mixed_layer_angstrom": 4.2, "contact_atoms": 91, "contact_atoms_over_3.6_angstrom_from_the_semiconductors": 56, "structure_from_the_learned_potential": {"lattice_angstrom": [[8.936, 0.0, 0.0], [0.0, 13.403, 0.0], [4.032, -4.458, 43.338]], "species": ["Y", "Ni", "Y", "Ni", "Ni", "Y", "Ni", "Y", "Y", "Y", "Ni", "Ni", "Ni", "Y", "Y", "Y", "Y", "Te", "Y", "Ni", "Ni", "Te", "Y", "Te", "Te", "Te", "Te", "Cd", "Cd", "Cd", "Cd", "Cd", "Cd", "Y", "Te", "Te", "Te", "Te", "Te", "Te", "Zn", "Zn", "Zn", "Zn", "Zn", "Zn", "Te", "Te", "Te", "Te", "Te", "Te", "Cd", "Cd", "Cd", "Cd", "Cd", "Cd", "Te", "Te", "Te", "Te", "Te", "Te", "Zn", "Zn", "Zn", "Zn", "Zn", "Zn", "Te", "Te", "Te", "Te", "Te", "Te", "Cd", "Cd", "Cd", "Cd", "Cd", "Cd", "Te", "Te", "Te", "Te", "Te", "Te", "Zn", "Zn", "Zn", "Zn", "Zn", "Zn", "Te", "Te", "Te", "Te", "Te", "Te", "Cd", "Cd", "Cd", "Cd", "Cd", "Cd", "Te", "Te", "Te", "Te", "Te", "Te", "Zn", "Zn", "Zn", "Zn", "Zn", "Te", "Zn", "Te", "Te", "Te", "Te", "Te", "Y", "Y", "Ni", "Y", "Te", "Y", "Te", "Y", "Ni", "Ni", "Y", "Y", "Ni", "Y", "Y", "Ni", "Ni", "Y", "Ni", "Y", "Ni", "Ni", "Y", "Y", "Y", "Y", "Y", "Y", "Y", "Ni", "Ni", "Ni", "Ni", "Ni", "Ni", "Ni", "Ni", "Ni", "Y", "Y", "Y", "Y", "Y", "Y", "Ni", "Ni", "Ni", "Y", "Y", "Y", "Y", "Y", "Y", "Ni", "Ni", "Ni", "Ni", "Ni", "Ni", "Ni", "Ni", "Ni", "Y", "Y", "Y", "Y", "Y", "Y", "Ni", "Ni", "Ni"], "cartesian_positions_angstrom": [[4.444, 0.588, -16.41], [5.161, 11.049, -16.321], [1.384, 4.927, -16.456], [2.797, 7.729, -16.412], [8.03, 6.555, -16.415], [5.147, 6.075, -16.379], [5.733, 3.274, -16.274], [2.154, 10.587, -16.29], [8.193, 1.711, -16.29], [7.515, 9.515, -16.304], [2.09, 2.153, -16.26], [-0.087, 12.196, -16.142], [6.917, 7.312, -14.466], [0.778, 7.726, -14.39], [4.51, 8.858, -14.33], [1.49, 0.076, -14.183], [7.495, 4.544, -14.258], [4.04, 11.92, -14.088], [3.584, 3.535, -14.139], [0.972, 2.826, -14.177], [0.285, 10.692, -14.008], [5.957, 1.828, -13.934], [6.985, 12.265, -14.159], [5.09, 6.031, -13.134], [7.252, 9.345, -12.888], [1.237, 5.107, -12.877], [2.229, 9.383, -12.357], [-0.384, 1.757, -12.25], [-0.145, 12.209, -11.727], [2.422, 1.613, -11.429], [2.669, 12.108, -11.159], [6.322, 0.231, -10.892], [2.151, 7.09, -10.724], [6.749, 9.023, -9.825], [0.072, 2.182, -9.408], [4.532, 2.179, -9.516], [8.704, 6.677, -9.333], [4.577, 6.779, -9.352], [8.981, 11.044, -9.137], [4.671, 11.213, -9.325], [-0.019, 0.028, -7.844], [8.916, 4.358, -7.857], [9.028, 8.735, -7.734], [4.472, 13.521, -7.807], [4.498, 4.412, -7.884], [4.355, 8.941, -7.825], [6.702, 0.0, -6.376], [6.702, 4.468, -6.376], [6.702, 8.936, -6.376], [2.234, 13.403, -6.376], [2.234, 4.468, -6.376], [2.234, 8.936, -6.376], [6.702, 11.169, -4.653], [6.702, 2.234, -4.653], [6.702, 6.702, -4.653], [2.234, 11.169, -4.653], [2.234, 2.234, -4.653], [2.234, 6.702, -4.653], [0.0, 11.169, -2.929], [8.936, 2.234, -2.929], [0.0, 6.702, -2.929], [4.468, 11.169, -2.929], [4.468, 2.234, -2.929], [4.468, 6.702, -2.929], [0.0, 0.0, -1.464], [8.936, 4.468, -1.464], [8.936, 8.936, -1.464], [4.468, 13.403, -1.464], [4.468, 4.468, -1.464], [4.468, 8.936, -1.464], [6.702, 0.0, 0.0], [6.702, 4.468, 0.0], [6.702, 8.936, 0.0], [2.234, 13.403, 0.0], [2.234, 4.468, 0.0], [2.234, 8.936, 0.0], [6.702, 11.169, 1.724], [6.702, 2.234, 1.724], [6.702, 6.702, 1.724], [2.234, 11.169, 1.724], [2.234, 2.234, 1.724], [2.234, 6.702, 1.724], [0.0, 11.169, 3.447], [8.936, 2.234, 3.447], [0.0, 6.702, 3.447], [4.468, 11.169, 3.447], [4.468, 2.234, 3.447], [4.468, 6.702, 3.447], [0.0, 0.0, 4.912], [8.936, 4.468, 4.912], [8.936, 8.936, 4.912], [4.468, 13.403, 4.912], [4.468, 4.468, 4.912], [4.468, 8.936, 4.912], [6.702, 0.0, 6.376], [6.702, 4.468, 6.376], [6.702, 8.936, 6.376], [2.234, 13.403, 6.376], [2.234, 4.468, 6.376], [2.234, 8.936, 6.376], [6.666, 11.196, 8.02], [6.598, 2.256, 8.176], [6.693, 6.674, 8.121], [2.222, 11.182, 8.055], [2.383, 2.22, 8.108], [2.215, 6.705, 8.118], [8.892, 11.24, 9.711], [4.484, 11.145, 9.784], [4.449, 2.016, 9.95], [4.448, 6.475, 9.893], [0.079, 2.248, 9.812], [8.916, 6.627, 9.902], [4.247, 8.811, 10.956], [8.662, 8.968, 11.086], [3.474, 4.158, 11.152], [0.377, 0.039, 11.155], [1.047, 4.419, 11.251], [2.004, 9.495, 12.358], [4.869, 11.779, 12.352], [6.444, 8.897, 12.709], [2.517, 0.172, 13.304], [8.305, 3.792, 13.325], [7.887, 12.635, 13.395], [4.882, 3.378, 13.598], [6.367, 6.068, 14.168], [2.241, 4.665, 14.232], [6.034, 11.032, 14.347], [8.723, 9.812, 14.56], [3.788, 7.373, 14.701], [5.403, 0.44, 14.708], [0.221, 6.866, 14.711], [3.318, 10.702, 14.774], [2.991, 2.104, 14.928], [1.023, 12.264, 14.967], [0.206, 1.585, 15.033], [5.678, 8.942, 16.737], [5.002, 11.789, 16.701], [4.804, 3.463, 16.785], [7.754, 12.226, 16.815], [1.273, 10.752, 16.827], [1.941, 2.974, 16.866], [8.527, 4.543, 16.885], [7.878, 7.359, 16.893], [2.619, 0.039, 16.938], [4.316, 6.229, 16.934], [7.1, 1.701, 16.936], [1.888, 7.826, 17.048], [2.548, 5.028, 18.927], [5.479, 0.524, 18.85], [8.438, 9.437, 18.881], [6.233, 6.14, 18.888], [0.235, 1.651, 18.869], [3.3, 10.571, 18.847], [3.063, 2.198, 18.877], [6.066, 11.062, 18.856], [0.117, 6.61, 18.947], [6.864, 3.21, 18.838], [0.911, 12.088, 18.875], [3.947, 7.677, 18.931], [4.225, 6.31, 20.974], [7.171, 1.827, 20.894], [1.231, 10.763, 20.886], [4.866, 3.363, 20.918], [7.818, 12.301, 20.887], [1.895, 7.866, 20.929], [8.547, 4.479, 20.916], [2.582, 0.012, 20.897], [5.58, 8.976, 20.952], [7.992, 7.352, 20.985], [2.02, 2.865, 20.92], [4.993, 11.823, 20.916], [2.529, 5.019, 22.937], [5.496, 0.539, 22.942], [8.506, 9.484, 22.97], [6.246, 6.121, 22.969], [0.256, 1.667, 22.932], [3.232, 10.583, 22.941], [3.093, 2.152, 22.928], [6.079, 11.095, 22.939], [0.146, 6.624, 22.966], [6.88, 3.204, 22.95], [0.901, 12.135, 22.902], [3.898, 7.681, 22.964], [4.239, 6.309, 24.982], [7.17, 1.834, 24.966], [1.236, 10.761, 24.996], [4.856, 3.392, 24.951], [7.851, 12.328, 24.977], [1.928, 7.851, 25.06], [8.607, 4.538, 25.036], [2.534, -0.031, 24.952], [5.552, 8.952, 25.01], [8.002, 7.368, 24.992], [2.038, 2.849, 24.943], [4.995, 11.783, 24.964]]}, "structure_relaxed_in_r2scan": {"lattice_angstrom": [[8.936, 0.0, 0.0], [0.0, 13.403, 0.0], [4.023, -4.454, 43.334]], "species": ["Y", "Ni", "Y", "Ni", "Ni", "Y", "Ni", "Y", "Y", "Y", "Ni", "Ni", "Ni", "Y", "Y", "Y", "Y", "Te", "Y", "Ni", "Ni", "Te", "Y", "Te", "Te", "Te", "Te", "Cd", "Cd", "Cd", "Cd", "Cd", "Cd", "Y", "Te", "Te", "Te", "Te", "Te", "Te", "Zn", "Zn", "Zn", "Zn", "Zn", "Zn", "Te", "Te", "Te", "Te", "Te", "Te", "Cd", "Cd", "Cd", "Cd", "Cd", "Cd", "Te", "Te", "Te", "Te", "Te", "Te", "Zn", "Zn", "Zn", "Zn", "Zn", "Zn", "Te", "Te", "Te", "Te", "Te", "Te", "Cd", "Cd", "Cd", "Cd", "Cd", "Cd", "Te", "Te", "Te", "Te", "Te", "Te", "Zn", "Zn", "Zn", "Zn", "Zn", "Zn", "Te", "Te", "Te", "Te", "Te", "Te", "Cd", "Cd", "Cd", "Cd", "Cd", "Cd", "Te", "Te", "Te", "Te", "Te", "Te", "Zn", "Zn", "Zn", "Zn", "Zn", "Te", "Zn", "Te", "Te", "Te", "Te", "Te", "Y", "Y", "Ni", "Y", "Te", "Y", "Te", "Y", "Ni", "Ni", "Y", "Y", "Ni", "Y", "Y", "Ni", "Ni", "Y", "Ni", "Y", "Ni", "Ni", "Y", "Y", "Y", "Y", "Y", "Y", "Y", "Ni", "Ni", "Ni", "Ni", "Ni", "Ni", "Ni", "Ni", "Ni", "Y", "Y", "Y", "Y", "Y", "Y", "Ni", "Ni", "Ni", "Y", "Y", "Y", "Y", "Y", "Y", "Ni", "Ni", "Ni", "Ni", "Ni", "Ni", "Ni", "Ni", "Ni", "Y", "Y", "Y", "Y", "Y", "Y", "Ni", "Ni", "Ni"], "cartesian_positions_angstrom": [[4.447, 0.571, -16.408], [5.162, 11.063, -16.333], [1.354, 4.896, -16.428], [2.807, 7.706, -16.408], [8.021, 6.55, -16.433], [5.183, 6.084, -16.388], [5.77, 3.247, -16.312], [2.155, 10.58, -16.3], [8.203, 1.699, -16.301], [7.506, 9.491, -16.292], [2.078, 2.126, -16.279], [-0.093, 12.169, -16.175], [6.934, 7.314, -14.492], [0.798, 7.739, -14.396], [4.514, 8.855, -14.32], [1.502, 0.08, -14.202], [7.504, 4.53, -14.266], [4.045, 11.908, -14.093], [3.593, 3.554, -14.197], [0.966, 2.8, -14.197], [0.301, 10.697, -14.072], [5.953, 1.83, -13.975], [6.995, 12.25, -14.166], [5.114, 6.028, -13.153], [7.282, 9.336, -12.922], [1.239, 5.097, -12.903], [2.246, 9.385, -12.336], [-0.384, 1.746, -12.258], [-0.08, 12.153, -11.756], [2.527, 1.716, -11.558], [2.727, 12.23, -11.207], [6.28, 0.139, -10.96], [2.145, 7.055, -10.771], [6.732, 9.046, -9.923], [0.102, 2.205, -9.42], [4.57, 2.202, -9.489], [8.693, 6.682, -9.34], [4.571, 6.764, -9.358], [8.935, 11.053, -9.133], [4.637, 11.184, -9.291], [-0.023, 0.064, -7.857], [8.915, 4.353, -7.865], [9.019, 8.738, -7.742], [4.469, 13.542, -7.829], [4.49, 4.391, -7.892], [4.354, 8.911, -7.824], [6.702, 0.0, -6.376], [6.702, 4.468, -6.376], [6.702, 8.936, -6.376], [2.234, 13.403, -6.376], [2.234, 4.468, -6.376], [2.234, 8.936, -6.376], [6.702, 11.169, -4.653], [6.702, 2.234, -4.653], [6.702, 6.702, -4.653], [2.234, 11.169, -4.653], [2.234, 2.234, -4.653], [2.234, 6.702, -4.653], [0.0, 11.169, -2.929], [8.936, 2.234, -2.929], [0.0, 6.702, -2.929], [4.468, 11.169, -2.929], [4.468, 2.234, -2.929], [4.468, 6.702, -2.929], [0.0, 0.0, -1.464], [8.936, 4.468, -1.464], [8.936, 8.936, -1.464], [4.468, 13.403, -1.464], [4.468, 4.468, -1.464], [4.468, 8.936, -1.464], [6.702, 0.0, 0.0], [6.702, 4.468, 0.0], [6.702, 8.936, 0.0], [2.234, 13.403, 0.0], [2.234, 4.468, 0.0], [2.234, 8.936, 0.0], [6.702, 11.169, 1.724], [6.702, 2.234, 1.724], [6.702, 6.702, 1.724], [2.234, 11.169, 1.724], [2.234, 2.234, 1.724], [2.234, 6.702, 1.724], [0.0, 11.169, 3.447], [8.936, 2.234, 3.447], [0.0, 6.702, 3.447], [4.468, 11.169, 3.447], [4.468, 2.234, 3.447], [4.468, 6.702, 3.447], [0.0, 0.0, 4.912], [8.936, 4.468, 4.912], [8.936, 8.936, 4.912], [4.468, 13.403, 4.912], [4.468, 4.468, 4.912], [4.468, 8.936, 4.912], [6.702, 0.0, 6.376], [6.702, 4.468, 6.376], [6.702, 8.936, 6.376], [2.234, 13.403, 6.376], [2.234, 4.468, 6.376], [2.234, 8.936, 6.376], [6.665, 11.191, 8.034], [6.604, 2.264, 8.181], [6.689, 6.676, 8.133], [2.216, 11.177, 8.072], [2.373, 2.213, 8.11], [2.207, 6.706, 8.13], [8.891, 11.25, 9.717], [4.483, 11.177, 9.786], [4.452, 2.035, 9.933], [4.444, 6.465, 9.877], [0.079, 2.256, 9.801], [8.918, 6.624, 9.899], [4.261, 8.821, 10.92], [8.7, 8.976, 11.095], [3.48, 4.151, 11.187], [0.334, 0.051, 11.193], [1.05, 4.405, 11.247], [2.043, 9.452, 12.382], [4.82, 11.691, 12.395], [6.462, 8.876, 12.681], [2.482, 0.202, 13.335], [8.333, 3.797, 13.331], [7.871, 12.62, 13.407], [4.88, 3.4, 13.595], [6.389, 6.074, 14.176], [2.257, 4.661, 14.262], [6.012, 11.001, 14.388], [8.694, 9.815, 14.585], [3.805, 7.363, 14.733], [5.39, 0.411, 14.692], [0.236, 6.88, 14.732], [3.291, 10.719, 14.822], [2.996, 2.118, 14.95], [0.99, 12.262, 14.984], [0.203, 1.57, 15.038], [5.667, 8.975, 16.729], [5.006, 11.793, 16.694], [4.81, 3.444, 16.792], [7.753, 12.232, 16.803], [1.256, 10.77, 16.867], [1.956, 2.961, 16.888], [8.519, 4.529, 16.868], [7.879, 7.355, 16.894], [2.628, 0.048, 16.916], [4.31, 6.232, 16.955], [7.109, 1.727, 16.916], [1.887, 7.853, 17.059], [2.524, 5.024, 18.914], [5.484, 0.537, 18.816], [8.421, 9.436, 18.878], [6.251, 6.148, 18.88], [0.244, 1.67, 18.868], [3.306, 10.581, 18.858], [3.095, 2.196, 18.891], [6.071, 11.077, 18.842], [0.118, 6.631, 18.943], [6.889, 3.204, 18.833], [0.925, 12.095, 18.878], [3.949, 7.662, 18.934], [4.218, 6.314, 20.975], [7.163, 1.849, 20.89], [1.205, 10.785, 20.88], [4.885, 3.376, 20.91], [7.816, 12.33, 20.868], [1.884, 7.87, 20.937], [8.571, 4.496, 20.94], [2.597, 0.031, 20.898], [5.581, 8.973, 20.947], [7.98, 7.344, 20.993], [2.008, 2.866, 20.927], [4.987, 11.81, 20.913], [2.535, 5.021, 22.936], [5.492, 0.534, 22.92], [8.495, 9.498, 22.952], [6.237, 6.103, 22.969], [0.242, 1.66, 22.925], [3.222, 10.58, 22.922], [3.122, 2.171, 22.897], [6.087, 11.11, 22.91], [0.15, 6.649, 22.973], [6.893, 3.172, 22.964], [0.897, 12.125, 22.893], [3.911, 7.656, 22.96], [4.218, 6.319, 24.999], [7.145, 1.842, 24.999], [1.212, 10.784, 24.977], [4.842, 3.378, 24.963], [7.83, 12.328, 25.01], [1.922, 7.867, 25.055], [8.614, 4.548, 25.031], [2.543, -0.028, 24.938], [5.552, 8.949, 25.003], [7.992, 7.355, 24.981], [2.026, 2.861, 24.901], [4.98, 11.763, 24.932]]}}], "notes_on_the_results": {"notes": ["in cells 1 and 2 the two interfaces together are rich in the semiconductor's anions, as the search could choose among a face's endings and add atoms; a real contact with fewer to draw on could have another barrier", "at electron barriers under 0.16 eV the Fermi level is inside r²SCAN's own conduction band, whose electrons may hold the barrier up", "in all of its cells the two crystals have mixed, so the interface isn't abrupt: the barrier there is that of the mixed layer found, and not of the contact's own crystal and face, and the interface energy includes the heat of that reaction, as far as this thin cell and short search let it go", "the search could add or remove atoms at the chemical potentials given, as if from a reservoir, and the interface energy includes what that gained; had the two crystals been their only source, with pure elements left over or the alloy's proportions shifted, the same cells would give −0.05 J/m², or less if those elements reacted in turn", "along (001) this ordered alloy is a stack of pure planes, and the search tried only three of each face's four endings, so which parent compound's layer meets the contact, and a surplus of up to a plane, may come from that limit or from only a slight preference"]}, "run_times": ["structure search with the learned potential PET-MAD, 2 runs (147 to 195 atoms): 600 to 780 s each on 16 vCPUs (AMD EPYC, Intel Xeon).", "r²SCAN relaxation in our DFT code (147 atoms): 300 s on 16 vCPUs (AMD EPYC).", "r²SCAN single point in our DFT code (147 atoms): 641 s on 60 vCPUs (AMD EPYC).", "r²SCAN relaxation in our DFT code (195 atoms): 619 s on 60 vCPUs (Intel Xeon).", "r²SCAN single point in our DFT code (195 atoms): 320 s on 60 vCPUs (Intel Xeon)."]}